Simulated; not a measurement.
{"formula": "CaGeO3", "space_group": "R-3", "property": "elastic stiffness", "method": {"name": "r²SCAN, from the stresses under strains of about 1% with the atoms relaxed, at 0 K", "program": "dft", "known_error": "In our tests of r²SCAN on semiconductors and insulators without moments, the bulk modulus was typically 6% from the measured one (167 crystals), and the shear modulus 4%, mostly too high (57)."}, "notes": ["The constants are the independent ones, in Voigt's notation, with x along a and y in the plane of a and b.", "The first three moduli are a polycrystal's, as Hill's means of Reuss's and Voigt's bounds, and they give the sound speeds and the Debye temperature. The hydrostatic bulk modulus is a single crystal's, in the limit of zero pressure. The minimum conductivity is Cahill's estimate of what vibrations alone would carry in the same solid fully disordered, at high temperature, and isn't the crystal's.", "An elastically stable crystal can still have unstable vibrations.", "The remaining notes are on the crystal's structure and ground state.", "The gap in r²SCAN is typically 20 to 30% too narrow, by our tests."], "values": {"bulk_modulus_GPa": 159, "shear_modulus_GPa": 71.0, "young_modulus_GPa": 185, "poisson_ratio": 0.31, "elastically_stable": true, "elastic_constants_GPa": {"C11": 301, "C12": 144, "C13": 84.2, "C33": 232, "C44": 67.9, "C14": 7.6, "C15": 30.1}, "density_g_per_cm3": 4.61, "hydrostatic_bulk_modulus_GPa": 156, "bulk_modulus_bounds_GPa": [156, 162], "shear_modulus_bounds_GPa": [64.2, 77.7], "universal_anisotropy_index": 1.1, "bulk_over_shear_modulus": 2.24, "young_moduli_along_x_y_z_GPa": [193, 193, 201], "linear_compressibilities_along_x_y_z_per_TPa": [1.66, 1.66, 3.1], "longitudinal_sound_speed_km_per_s": 7.42, "transverse_sound_speed_km_per_s": 3.92, "mean_sound_speed_km_per_s": 4.39, "debye_temperature_K": 577, "minimum_lattice_thermal_conductivity_W_per_m_K": 1.7}, "measured": ["Measured on CaGeO3 (GdFeO3-type perovskite, Pnma): bulk modulus 194 GPa (isothermal, from high-pressure compression).", "Measured on CaGeO3 (perovskite, Pnma): bulk modulus 198 GPa.", "Measured on CaGeO3 (orthorhombic perovskite, Pnma): bulk modulus 194 GPa (single crystal, high-pressure single-crystal X-ray diffraction).", "Measured on CaGeO3 (perovskite, Pnma): density 5.17 g/cm³.", "Measured on CaGeO3 (cubic): longitudinal speed of sound 8.15 km/s (polycrystal, sample density 4.87 g/cm3).", "Measured on CaGeO3 (perovskite, Pnma): longitudinal speed of sound 8.15 km/s (isotropic aggregate value).", "Measured on CaGeO3 (perovskite, Pnma): shear modulus 109 GPa (isotropic aggregate).", "Measured on CaGeO3 (Pnma): shear modulus 109.5 GPa (ultrasonic interferometry with synchrotron X-rays).", "Measured on CaGeO3 (perovskite, Pnma): shear modulus 109 GPa (isotropic aggregate value).", "Measured on CaGeO3 (cubic): transverse speed of sound 4.59 km/s (polycrystal, sample density 4.87 g/cm3).", "Measured on CaGeO3 (perovskite, Pnma): transverse speed of sound 4.59 km/s (isotropic aggregate value)."], "structure": {"cell": {"a": 5.146, "c": 15.143}, "sites": [["Ca", "6c", 0, 0, 0.1352], ["Ge", "6c", 0, 0, 0.3408], ["O", "18f", 0.0098, 0.398, 0.9287]], "relaxed_in": "r²SCAN", "starting_structure": "a calculated one from the Open Quantum Materials Database"}, "ground_state": {"method": "r²SCAN", "program": "dft", "energy_above_hull_meV_per_atom": 83, "magnetic_order": "none"}, "notes_on_the_results": {"notes": ["The remaining notes are on the crystal's structure and ground state.", "The crystal lies 83 meV per atom above another structure of this formula, one from the Materials Project in space group I4_1/a."]}, "run_times": {"this_property": ["r²SCAN relaxation in a fixed cell for the elastic constants, 4 runs (10 atoms, 196 k-points): from 7 s (5 steps) to 23 s (4 steps) on 16 vCPUs, summing to 63 s."]}}